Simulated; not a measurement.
{"formula": "La2Pt3InSi4", "space_group": "P-4m2", "property": "plasma frequency and Fermi velocity", "method": {"name": "r²SCAN", "program": "The DFT code and BoltzTraP2 26.3.1", "known_error": "In our tests on 28 metals, its plasma frequencies missed the measured ones by 13% in the median and were mostly too high, most of all in the magnets Fe and FeSn, at 1.7 and 2.6 times the measured."}, "notes": ["BoltzTraP2 interpolated the bands from 276 irreducible k-points. The sums over the Fermi surface are at 300 K, without spin–orbit coupling. The plasma frequency is Drude's, unscreened. All electrons are taken to have one mean free path λ, which isn't calculated. Correlations that make electrons heavier are left out."], "values": {"plasma_frequency_eV": 4.47, "rms_fermi_velocity_1e5_m_per_s": 6.81, "resistivity_times_mean_free_path_1e-16_ohm_m2": 18.0, "lowest_plasma_frequency_eV": 2.4, "highest_plasma_frequency_eV": 5.2, "resistivity_times_mean_free_path_along_best_axis_1e-16_ohm_m2": 13.6, "resistivity_times_mean_free_path_along_worst_axis_1e-16_ohm_m2": 52.9}, "structure": {"cell": {"a": 4.309, "c": 10.268}, "sites": [["La", "2g", 0, 0.5, 0.2614], ["Pt", "1a", 0, 0, 0], ["Pt", "2g", 0, 0.5, 0.6133], ["In", "1b", 0.5, 0.5, 0], ["Si", "1c", 0.5, 0.5, 0.5], ["Si", "1d", 0, 0, 0.5], ["Si", "2g", 0, 0.5, 0.8492]], "relaxed_in": "r²SCAN", "starting_structure": "a calculated one from the Alexandria database"}, "ground_state": {"method": "r²SCAN", "program": "dft", "energy_above_hull_meV_per_atom": 20, "magnetic_order": "none"}, "notes_on_the_results": {"notes": ["The plasma frequency is 5.20 eV in the ab plane and 2.40 along c, with a root mean square of 4.47. On their own k-mesh, these sums have 0.31 states per eV and atom at the Fermi level.", "The resistivity times λ is 13.6 × 10⁻¹⁶ Ω m² in the ab plane and 52.9 along c, with a harmonic mean of 18.0."]}, "run_times": {"this_property": ["r²SCAN single point with band energies (10 atoms, 256 k-points, bands at 50 k-points): 27 s on 4 vCPUs (AMD EPYC).", "r²SCAN single point with band energies, 4 runs (10 atoms, 256 k-points): from 12 s (bands at 276 k-points) to 31 s (bands at 320 k-points) on 16 vCPUs (AMD EPYC), summing to 87 s.", "BoltzTraP2, band interpolation and Boltzmann transport, 3 runs (10 atoms, 5 bands): from 7 s (50 irreducible k-points) to 8 s (276 irreducible k-points) on 4 vCPUs (AMD EPYC), summing to 23 s.", "Together these used 27 vCPU-minutes."]}}